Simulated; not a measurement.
{"formula": "CeI2Br6", "space_group": "C2/c", "property": "refractive index and optical absorption", "method": {"name": "r²SCAN with spin–orbit coupling, by independent particles, with the shift that would give HSE06's gap without the coupling, and without excitons, local fields or phonons", "program": "dft"}, "notes": ["Optical spectrum by independent particles, in the DFT code with r²SCAN and spin–orbit coupling, on the structure that r²SCAN+rVV10 relaxed, without excitons, local fields or phonons. Each transition is smeared by 0.1 eV, which limits how well an onset is placed.", "The remaining notes are on the crystal's structure and ground state.", "r²SCAN leaves the 4f electron of trivalent Ce at the Fermi level, which can make an insulator a metal. A partly filled 4f shell has several states in r²SCAN, and a calculation can end in one that is up to 0.1 eV per atom above the lowest.", "The ground state's two gaps alone don't show whether spin–orbit coupling has inverted the bands.", "With spin–orbit coupling a gap in r²SCAN+rVV10 is usually too narrow, unless the bands are inverted, so it needn't be nearer the real one than the gap without."], "caution": "Some of these results are doubtful; see the notes after them.", "structure": {"cell": {"a": 14, "b": 12.969, "c": 7.716, "beta": 98.78}, "sites": [["Ce", "4e", 0, 0.0868, 0.25], ["I", "8f", 0.1368, 0.5001, 0.1621], ["Br", "8f", 0.1049, 0.0749, 0.9576], ["Br", "8f", 0.1245, 0.2246, 0.406], ["Br", "8f", 0.1343, 0.3534, 0.9095]], "relaxed_in": "r²SCAN+rVV10", "starting_structure": "a calculated one from the Alexandria database"}, "values": {"refractive_index_at_589_nm": null, "onset_of_direct_absorption_at_1_per_μm_eV": null}, "ground_state": {"method": "r²SCAN+rVV10", "program": "dft", "energy_above_hull_meV_per_atom": 60, "magnetic_order": "none"}, "notes_on_the_results": {"notes": ["Since the unshifted direct gap with the coupling is so narrow, none of the figures in these notes is given as a value.", "Every transition is moved up by 0.91 eV, which without the coupling would make the least direct gap 1.17 eV, as in HSE06. The coupling narrows r²SCAN's least direct gap by 0.19 eV, to 0.07 eV, which the shift makes 0.98 eV. The band gap is taken as 0.98 eV too, since the change in r²SCAN's would leave the one in HSE06 at 1.01 eV, above that direct gap.", "Averaged over polarisations, absorption reaches 1 per μm (10⁴ cm⁻¹) at 0.98 eV, which is at the band gap of 0.98 eV, and 10 per μm at 2.77 eV. At 589 nm (2.10 eV) it is 4.1 per μm. The value at 589 nm is rough: near that height above the edge, a sum on this k-mesh without the coupling is up to 60% off the converged absorption. The absorption that is given below without the coupling is the converged one.", "All polarisations reach 1 per μm together, at 0.98 eV.", "Up to 8 eV, the mean ε₂, smoothed by 0.1 eV, has peaks of 2.4 at 3.3 eV and 6.6 at 4.9 eV.", "With the ions held, the mean permittivity is 5.32 in the static limit, for a long-wave index of 2.31 and a birefringence of 0.288. At 589 nm the mean refractive index is 2.21 (1.87 at 4° from a, 2.31 along b and 2.40 nearly perpendicular to the ab plane), with a birefringence of 0.531. That photon's energy lies above the direct gap, so the index there is the real part of a complex one, and can change fast with the wavelength. The mean index rises by 0.2015 from 656 to 486 nm, for an Abbe number of 6.0, which doesn't count, since the crystal absorbs at or near those wavelengths.", "Sunlight (AM1.5G) offers 49.5 mA/cm² above the band gap of 0.98 eV, of which a film 500 nm thick on a mirror, with no reflection at its front, absorbs 48.9. With only the radiative loss of a perfect absorber with that gap, the film's efficiency would be 31.0%.", "Without the coupling, by the same functional and shift, absorption would reach 1 per μm at 1.19 eV, which is 0.02 eV above its band gap of 1.17 eV; the spread between polarisations would be 0.12 eV; at 589 nm the absorption would be 5.9 per μm and the index 2.22; the film's efficiency would be 31.4%.", "Local fields would lower the index and the absorption most for light polarised perpendicular to its chains. The shift exceeds the unshifted direct gap with the coupling, so the strength of the absorption near the edge is uncertain. With the coupling the unshifted direct gap is under 0.15 eV. In this sum one k-point at so narrow a gap stands for its whole cell of the mesh, or is missed, so the absorption near the edge and the permittivity can be out several times over. r²SCAN misplaces the f levels of Ce, so the transitions from or to them are unreliable.", "The remaining notes are on the crystal's structure and ground state.", "In r²SCAN+rVV10, a gap as narrow as this crystal's is often half the real one, or less.", "Its Ce comes out tetravalent, with no moment, which is doubtful in a compound without N, O, F or Cl: in our tests Ce was trivalent in all 30 such compounds that had a gap and a measured structure, though most of their formulas ask for that. So the real crystal, if it exists, may have moments on Ce, and then a narrower gap or none, whatever the method's usual error."], "on_the_method": {"known_error": "Our tests don't cover a spectrum that fails its checks."}}, "run_times": {"this_property": ["r²SCAN single point (18 atoms, 18 k-points): 36 s on 4 vCPUs (Intel Xeon).", "r²SCAN single point (18 atoms, 75 k-points): 8 s on 16 vCPUs (AMD EPYC).", "r²SCAN single point with band energies, 2 runs (18 atoms, 36 k-points): 9 s (bands at 27 k-points) and 15 s (bands at 76 k-points) on 16 vCPUs (AMD EPYC).", "HSE06 single point (18 atoms, 16 k-points): 80 s on 32 vCPUs (AMD EPYC).", "r²SCAN+SOC single point with band energies (18 atoms, 30 k-points, with a search for the band edges over many further k-points): 42 s on 16 vCPUs (Intel Xeon).", "r²SCAN+SOC ground state and band symmetries (18 atoms, 4×4×4 k-mesh): 12 min on 16 vCPUs (Intel Xeon).", "r²SCAN+SOC single point with independent-particle optics (18 atoms, 36 k-points, 288-point k-mesh for the optics, 280 empty bands): 54 min on 32 vCPUs (Intel Xeon).", "r²SCAN single point with independent-particle optics, 2 runs (18 atoms, 228 bands): 40 s (36 k-points, 288-point k-mesh for the optics) and 1.8 min (54 k-points, k·p interpolation between the k-points) on 16 vCPUs.", "Together these used 34 vCPU-hours."]}}